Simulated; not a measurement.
{"formula": "Sc4Se5S", "space_group": "C2/m", "property": "Seebeck coefficient against doping and temperature", "of": {"carriers": "electrons"}, "method": {"name": "Boltzmann equation at a constant relaxation time, on r²SCAN's bands with spin–orbit coupling", "program": "The DFT code and BoltzTraP2 26.3.1", "known_error": "In our tests on six undoped semimetals at 300 K, it had the wrong sign in four, and missed the measured coefficients by 9 to 177 μV/K. In later tests with the DFT code on ScAs and WSi₂, whose bands overlap by over 1 eV, it had the right signs, and missed their small coefficients by up to 7 μV/K. In our tests on 18 doped crystals with gaps under 1 eV in r²SCAN, it missed 76 measured coefficients by 24 μV/K in the median, and nine in ten by under 100. Our checks add no k-points between the lines that a note describes, so a value can occasionally be off by several times what they show, above all where many bands cross near an edge, as in a supercell."}, "notes": ["Each mass is that of one parabolic band with as many electrons and the same conductivity or Seebeck coefficient. Those are of the electrons alone, and count the undoped crystal's own among them.", "While one sign of carrier conducts, the coefficient depends on how the relaxation time changes with energy, and not on its length. The second set of values has scattering in proportion to the density of states, which in doped crystals missed measurements by more, nearly always falling short, and sometimes had the wrong sign. Among undoped semimetals it had the measured sign in CoSi, NbP, NbAs, TaAs and ScAs, but on r²SCAN's bands not in Fe₂VAl.", "Doping only moves the Fermi level in the static crystal's bands, which is crude at 10²¹ per cm³. Phonon drag and polarons are left out, and whether the crystal can be so doped or so heated isn't calculated."], "caution": "Some of these results are doubtful; see the notes after them.", "values": {"net_doping_per_cm3": [1e+18, 1e+19, 1e+20, 1e+21], "seebeck_coefficient_microvolt_per_K": {"300 K": [-32, -40, -69, -12], "600 K": [-26, -31, -69, -25], "900 K": [-27, -30, -57, -38]}, "seebeck_coefficient_with_scattering_by_density_of_states_microvolt_per_K": {"300 K": [-48, -55, -75, -6], "600 K": [-79, -81, -87, -14], "900 K": [-92, -93, -92, -21]}, "seebeck_coefficient_by_axis_microvolt_per_K": {"best conducting": {"300 K": [-65, -71, -78, -12], "600 K": [-55, -60, -85, -25], "900 K": [-43, -47, -71, -38]}, "second": {"300 K": [-75, -80, -79, -12], "600 K": [-76, -80, -94, -25], "900 K": [-82, -83, -94, -37]}, "third": {"300 K": [152, 158, 248, null], "600 K": [198, 203, 257, null], "900 K": [211, 215, 250, null]}}, "conductivity_over_relaxation_time_1e18_per_ohm_m_s": {"300 K": [4.3, 4.4, 6.9, 41], "600 K": [7.3, 7.4, 9.0, 40], "900 K": [11, 11, 12, 40]}, "conductivity_over_relaxation_time_by_axis_1e18_per_ohm_m_s": {"best conducting": {"300 K": [5.4, 5.7, 10, 61], "600 K": [9.6, 9.8, 13, 61], "900 K": [15, 15, 17, 60]}, "second": {"300 K": [5.2, 5.5, 10, 61], "600 K": [9.1, 9.3, 13, 61], "900 K": [13, 14, 16, 60]}, "third": {"300 K": [2.2, 2.0, 0.58, 0.0014], "600 K": [3.3, 3.1, 1.6, null], "900 K": [4.1, 3.9, 2.7, null]}}, "undoped_seebeck_coefficient_microvolt_per_K": {"300 K": -31, "600 K": -25, "900 K": -27}, "undoped_seebeck_coefficient_with_scattering_by_density_of_states_microvolt_per_K": {"300 K": -47, "600 K": -79, "900 K": -92}, "undoped_seebeck_coefficient_by_axis_microvolt_per_K": {"best conducting": {"300 K": -64, "600 K": -54, "900 K": -43}, "second": {"300 K": -74, "600 K": -76, "900 K": -81}, "third": {"300 K": 151, "600 K": 198, "900 K": 211}}, "undoped_conductivity_over_relaxation_time_1e18_per_ohm_m_s": {"300 K": 4.3, "600 K": 7.3, "900 K": 11}, "undoped_conductivity_over_relaxation_time_by_axis_1e18_per_ohm_m_s": {"best conducting": {"300 K": 5.4, "600 K": 9.6, "900 K": 15}, "second": {"300 K": 5.2, "600 K": 9.1, "900 K": 13}, "third": {"300 K": 2.2, "600 K": 3.3, "900 K": 4.1}}, "undoped_carriers_of_each_sign_per_cm3": {"300 K": 4.1e+19, "600 K": 7.9e+19, "900 K": 1.3e+20}, "fermi_level_above_the_conduction_band_bottom_eV": {"300 K": [0.02, 0.02, 0.07, 0.52], "600 K": [0.03, 0.03, 0.08, 0.51], "900 K": [0.05, 0.05, 0.09, 0.51]}, "conductivity_mass_in_electron_masses": {"300 K": [0.47, 0.47, 0.48, 0.69], "600 K": [0.5, 0.5, 0.51, 0.7], "900 K": [0.53, 0.53, 0.54, 0.7]}, "seebeck_mass_in_electron_masses": {"300 K": [0.87, 0.86, 0.75, 0.4], "600 K": [0.7, 0.7, 0.66, 0.41], "900 K": [0.61, 0.61, 0.59, 0.42]}, "highest_power_factor_over_relaxation_time_1e10_W_per_m_K2_s": {"300 K": 3.5, "600 K": 7.2, "900 K": 10}, "doping_at_that_power_factor_per_cm3": {"300 K": 1e+20, "600 K": 3e+20, "900 K": 4e+20}, "seebeck_coefficient_at_that_power_factor_microvolt_per_K": {"300 K": -65, "600 K": -71, "900 K": -71}, "overlap_of_these_bands_eV": 0.07}, "structure": {"cell": {"a": 16.613, "b": 3.817, "c": 7.738, "beta": 104.06}, "sites": [["Sc", "4i", 0.1722, 0, 0.601], ["Sc", "4i", 0.4968, 0, 0.2436], ["Se", "2a", 0, 0, 0], ["Se", "4i", 0.3368, 0, 0.6539], ["Se", "4i", 0.3376, 0, 0.171], ["S", "2c", 0, 0, 0.5]], "relaxed_in": "r²SCAN", "starting_structure": "a calculated one from the Alexandria database"}, "ground_state": {"method": "r²SCAN", "program": "dft", "energy_above_hull_meV_per_atom": 91, "magnetic_order": "none"}, "notes_on_the_results": {"notes": ["The undoped crystal's own electrons and holes change the coefficient by 10 μV/K or more up to 10²⁰ per cm³ at 300 K, up to 10²⁰ at 600 K and up to 10²⁰ at 900 K, and the second set's often at heavier doping and lower temperature too. Those values hang on the overlap, and on giving electrons and holes the same relaxation time. r²SCAN can close a real gap. HSE06 gives these bands a gap of 0.40 eV.", "The bands have an overlap of 0.07 eV, against an overlap of 0.06 eV without spin–orbit coupling. A narrow gap or an overlap can change much with the method, and these results with it.", "Within 0.3 eV of their bottom, the conduction bands have minima at the zone-boundary point k = (1, 0, 0) (one valley). Here k is in the reciprocal axes of the conventional cell. Valleys with a barrier of under 15 meV between them count as one. Where two bands cross, the interpolation can make the crossing look like a valley.", "The sums count the calculated bands' states within 1.2 eV of the band edges, with BoltzTraP2's limit on the Fermi function's argument (fd._FD_XMAX) set to 60. For the second set, our script finds the mean squared velocity at each energy in bins of 0.005 meV, on up to eight randomly shifted k-meshes.", "BoltzTraP2 interpolated the bands from 666 k-points that symmetry leaves distinct, and misses further points near the edges by about 1 meV. The crystal's lattice planes lie up to 8.1 Å apart, so each k-point near a band edge was put on a line of 16 across the zone, at right angles to those planes. As a check, the sums were repeated with lines of half as many, and with a Fourier series that is smoother from one line to the next, and on a coarser mesh of the interpolated bands, each time with other random shifts. That changes the given tables of Seebeck coefficients and conductivities by 5% or less, with a coefficient's size taken as at least 86 μV/K and at most 500. Any that it changes by over 5%, or doesn't give, is null, as is an axis's coefficient wherever its conductivity is. So is any mass or power factor that rests on one, or itself changes by over 10%, or whose best doping isn't settled.", "If the real crystal has a gap, even HSE06 may leave it too narrow or closed, since the structure was relaxed without one, which can move the bonds that set it.", "The undoped values hang on the overlap, and the coefficient above all on the assumption that electrons and holes have the same relaxation time.", "The values without an axis are for grains of all orientations side by side. In so low a symmetry the axes are the conductivity's principal ones, which are found anew at each doping and temperature. It can conduct under 5% as well along the third as it does at best, so the coefficient there is of little use, and a few carriers of the other sign can set it.", "The highest power factor is sought among the dopings of 10¹⁷ to 10²¹ per cm³ that give the coefficient the carriers' own sign, and leave the Fermi level within 0.5 eV of the overlap. At 300, 600 and 900 K its coefficient is under 100 μV/K in size, so the carriers' own conduction of heat would leave a poor thermoelectric.", "The remaining notes are on the crystal's structure and ground state.", "The ground state's bands, in r²SCAN, touch or overlap only slightly, and that functional can close a real gap."]}, "run_times": {"this_property": ["r²SCAN+SOC single point with band energies, 3 runs (10 atoms, 240 k-points): from 37 s (bands at 50 k-points) to 70 s (bands at 215 k-points) on 16 vCPUs (AMD EPYC), summing to 2.5 min.", "r²SCAN+SOC single point with band energies, 2 runs (10 atoms, 240 k-points, bands at 152 k-points): 56 s to 4.0 min each on 16 vCPUs (Intel Xeon).", "BoltzTraP2, band interpolation and Boltzmann transport, 4 runs (10 atoms, 7 bands): from 11 s to 24 s (both of those: 666 irreducible k-points) on 4 vCPUs (AMD EPYC), summing to 59 s.", "BoltzTraP2, band interpolation and search for valleys (10 atoms, 7 bands, 368 irreducible k-points): 4 s on 4 vCPUs (Intel Xeon).", "Together these used 2.1 vCPU-hours."]}}